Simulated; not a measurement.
{"what": "The least recoil energy that knocks TiCl off a surface, as in sputtering and in the ion step of plasma atomic layer etching", "surface": "bare TiN(100), then modified (added Cl: 8 in the cell, or 11.2 per nm²)", "kick": "It's given to the group TiCl, led by its Ti, along the outward normal. All its atoms get the same velocity, whereas a real collision usually hits one. Of a recoil of the Ti alone, only 57% would be the motion of the group as a whole, so its threshold could be quite different.", "series": "Other records change the material, its ending, the modifier, its coverage, the kicked atoms or the angle.", "method": "Born–Oppenheimer molecular dynamics in plane-wave PAW DFT, with r²SCAN in VASP, a cutoff of 400 eV and no dipole correction. It has a shifted 2×2 mesh, Gaussian smearing of 0.2 eV, whose free energy it follows, and the PAW files Cl, N and Ti_pv.", "search": "The kicked atoms are given one common velocity, and the rest start still, at 0 K. Velocity Verlet moves them on VASP's forces, with no thermostat and a time step that keeps each move under about 0.1 Å. As bonds stretch, the electrons are solved again from spin-polarised starts, and a lower state is taken. A trial near the threshold then goes back to about where that state became the lower. The energy that it still gains is added to the outward motion of the kicked atoms and their ligands. A trial ends once the leading atom has turned back, or has come clear, with whatever it carries, by 2.5 Å more than the covalent radii's sum and at least 4 Å, or by 0.8 Å less once it's over the whole slab and pulled by under 0.2 eV/Å. One that does neither in 1.6 ps or 700 steps, or that nears the slab's next image, counts as not leaving. One that is clear counts as leaving if it has energy to spare. That is its kinetic energy along the normal, less the binding that remains and the numerical drift of the total energy, of which a hot molecule, or one with atoms that weren't kicked, is charged only its rise's share. The binding comes from the slab and the fragment calculated apart, each neutral and as it stands. Kicks are tried until one that takes it off and one that doesn't lie within 6%. That assumes that a stronger kick never does less, which can fail where the atom runs into others or can take them with it. Where that seemed likely, a weaker kick was tried too.", "limits": "This is one site and one direction, and counts only the first flight. What leaves is taken to be neutral, and the electrons stay in their lowest state that was found. Their total spin is free to change, which a real flight may be too quick for, and would then cost more. There are no vibrations, which would spread the threshold, and no spin–orbit coupling, which would lower it for a heavy open-shell atom. It isn't the ion energy at which sputtering begins, since an ion passes on only part of its energy, and that has to be turned outwards.", "check_against_measurements": "Three thresholds in r²SCAN were checked against electron-beam damage. A threshold's largest part is the energy to free an atom, which was checked by 24 elements' cohesive energies, without zero-point or spin–orbit terms. In r²SCAN those are a mean of 0.36 eV (6%) off, and the differences between elements 0.51 eV (25%), of which 94% have the right sign. The three thresholds meet the marks that were set beforehand, and those differences miss theirs, of 20%. Neither check has a surface of this sort, so it's unchecked.", "slab": "Ti₃₂Cl₈N₃₂, over 71 Å². The slab was cut from the bulk crystal, with 4 atomic layers. The lowest 2 are held at the bulk's places. The modified layer is the lowest, in r²SCAN+rVV10 in our DFT code, of those that learned potentials proposed after 12,464 trial structures. A plasma leaves a layer that is less ordered, and often thicker. Its lattice is r²SCAN+rVV10's, from our DFT code. Its free atoms were relaxed in r²SCAN in VASP, to a largest force of 0.02 eV/Å.", "threshold_in_r²SCAN": {"eV": 8.9, "between_eV": [8.754, 9.235], "found": "where the spare energy vanishes, by interpolation", "the_Ti_leaves_just_above_it_as": "TiCl", "ratio_to_the_frozen_removal_energy": 1.07}, "the_kicked_atoms": {"about": "In r²SCAN, before the kick. Bonds are judged by distance, up to 1.25 times the covalent radii's sum, but none is counted between a compound's cations, and only one for an H on a non-metal. Bader's charges scatter by about 0.1 e between like atoms.", "kicked_mass_Da": 83.3, "depth_of_the_Ti_under_the_highest_atom_Å": 2.28, "bonds_to_the_rest_Å": {"Ti–N": [2.17], "Ti–Cl": [2.31, 2.37, 2.37, 2.37]}, "bonds_within_the_group_Å": {"Ti–Cl": [2.28]}, "Bader_charges_e": {"the_kicked_Ti": 1.92, "the_whole_group": 1.37, "mean_of_the_atoms_that_hold_it": {"Cl": -0.57, "N": -1.79}}}, "frozen_removal_energy": {"about": "The energy to take the kicked atoms far away with every atom frozen, theirs and the slab's, as single points on the r²SCAN structure. The slab and the free atoms are each neutral, and each the lowest that a few starting spins led to. The other methods start from r²SCAN's electronic states, and only rVV10 has long-range dispersion. Nothing relaxes, so it's more than a desorption energy.", "eV": {"r²SCAN": 8.3, "r²SCAN+rVV10": 8.64, "PBEsol": 9.21, "RPBE": 7.45}, "the_methods": "agree that it costs energy", "spread_eV": 1.76, "spread_%_of_r²SCAN's": 21.2, "moments_in_r²SCAN_μB": {"free TiCl": 3, "the slab that is left": 0.0}}, "trials_in_r²SCAN": [{"kick_eV": 8.754, "outcome": "TiCl comes clear, but would fall back", "after_fs": 261, "steps_calculated": 100, "highest_rise_of_the_group's_centre_Å": 4.99, "kinetic_energy_along_the_normal_eV": 0.26, "binding_that_remains_eV": 0.47, "spare_eV": -0.2, "gained_by_changes_of_spin_state_eV": 0.09, "drift_of_the_total_energy_%_of_the_kick": -0.4}, {"kick_eV": 9.235, "outcome": "TiCl leaves", "after_fs": 191, "steps_calculated": 88, "highest_rise_of_the_group's_centre_Å": 4.74, "kinetic_energy_along_the_normal_eV": 0.84, "binding_that_remains_eV": 0.46, "spare_eV": 0.44, "drift_of_the_total_energy_%_of_the_kick": -0.7}, {"kick_eV": 11.92, "outcome": "TiCl leaves", "after_fs": 114, "steps_calculated": 53, "highest_rise_of_the_group's_centre_Å": 4.44, "drift_of_the_total_energy_%_of_the_kick": -3.3}], "tests_of_the_method": {"The frozen removal energy in r²SCAN on a shifted 4×4 mesh": {"eV": 8.22, "difference_eV": -0.08, "difference_%": -1.0}}, "structure": {"about": "In Å, with atoms counted from 0.", "cell": [[8.449, 0.0, 0.0], [0.0, 8.449, 0.0], [0.0, 0.0, 25.0]], "symbols": ["Ti", "Ti", "Ti", "Ti", "Ti", "Ti", "Ti", "Ti", "N", "N", "N", "N", "N", "N", "N", "N", "Ti", "Ti", "Ti", "Ti", "Ti", "Ti", "Ti", "Ti", "N", "N", "N", "N", "N", "N", "N", "N", "Ti", "Ti", "Ti", "Ti", "N", "N", "N", "N", "Ti", "Ti", "Ti", "Ti", "N", "N", "N", "N", "Ti", "Ti", "Ti", "Ti", "N", "N", "N", "N", "Ti", "Ti", "Ti", "Ti", "N", "N", "N", "N", "Cl", "Cl", "Cl", "Cl", "Cl", "Cl", "Cl", "Cl"], "positions": [[2.112, 4.224, 2.0], [4.224, 6.336, 2.0], [2.112, 0.0, 2.0], [4.224, 2.112, 2.0], [6.336, 4.224, 2.0], [0.0, 6.336, 2.0], [6.336, 0.0, 2.0], [0.0, 2.112, 2.0], [4.224, 4.224, 2.0], [6.336, 6.336, 2.0], [4.224, 0.0, 2.0], [6.336, 2.112, 2.0], [0.0, 4.224, 2.0], [2.112, 6.336, 2.0], [0.0, 0.0, 2.0], [2.112, 2.112, 2.0], [4.224, 4.224, 4.112], [6.336, 6.336, 4.112], [4.224, 0.0, 4.112], [6.336, 2.112, 4.112], [0.0, 4.224, 4.112], [2.112, 6.336, 4.112], [0.0, 0.0, 4.112], [2.112, 2.112, 4.112], [6.336, 4.224, 4.112], [0.0, 6.336, 4.112], [6.336, 0.0, 4.112], [0.0, 2.112, 4.112], [2.112, 4.224, 4.112], [4.224, 6.336, 4.112], [2.112, 0.0, 4.112], [4.224, 2.112, 4.112], [6.355, 4.225, 6.309], [-0.006, 6.298, 6.315], [6.34, 0.0, 6.327], [-0.006, 2.151, 6.315], [-0.001, 4.225, 6.183], [2.109, 6.339, 6.305], [0.008, 0.0, 6.265], [2.109, 2.11, 6.305], [2.071, 0.001, 10.791], [2.035, 6.266, 8.461], [-0.046, 0.001, 8.457], [2.035, 2.185, 8.461], [2.227, 4.225, 8.307], [4.253, 6.32, 8.355], [2.111, 0.001, 8.622], [4.253, 2.129, 8.354], [10.563, 0.0, 6.496], [4.231, 2.127, 6.316], [10.537, -4.224, 6.366], [4.231, -2.127, 6.316], [4.222, 0.0, 6.309], [6.337, 2.114, 6.286], [4.217, -4.224, 6.248], [6.337, -2.113, 6.286], [4.292, 0.0, 8.48], [6.442, 2.25, 8.604], [4.213, -4.224, 8.663], [6.442, -2.249, 8.604], [6.34, 0.0, 8.354], [8.445, 2.018, 8.257], [6.212, -4.224, 8.257], [8.445, -2.016, 8.258], [1.817, 6.096, 10.823], [6.701, -2.544, 10.767], [-0.242, 0.0, 10.833], [4.176, -4.224, 10.858], [6.701, 2.544, 10.767], [2.109, 0.002, 13.072], [1.816, 2.355, 10.822], [4.435, 0.0, 10.868]], "held_atoms": [0, 1, 2, 3, 4, 5, 6, 7, 8, 9, 10, 11, 12, 13, 14, 15, 16, 17, 18, 19, 20, 21, 22, 23, 24, 25, 26, 27, 28, 29, 30, 31], "kicked_atoms": [40, 69], "direction_of_the_kick": [0, 0, 1], "moves_of_over_0.2_Å_by_the_end_of_the_trial_at_9.235_eV": {"Ti 40": [-0.36, 0.01, 4.69], "Ti 41": [0.03, -0.07, 0.27], "Ti 42": [0.06, 0.0, 0.7], "Ti 43": [0.03, 0.07, 0.27], "Ti 56": [-0.01, 0.0, 0.4], "N 61": [0.04, -0.15, 0.13], "Cl 64": [-0.18, -0.26, -0.11], "Cl 65": [-0.05, 0.2, 0.06], "Cl 66": [0.29, 0.0, 0.66], "Cl 67": [0.31, 0.0, 0.08], "Cl 68": [-0.05, -0.2, 0.06], "Cl 69": [-0.15, 0.0, 4.81], "Cl 70": [-0.17, 0.26, -0.1]}}, "run_times": ["r²SCAN relaxation in VASP (72 atoms): 962 s on 32 vCPUs (AMD EPYC).", "single point in VASP (r²SCAN), 7 runs (70 to 72 atoms): 227 to 1,311 s each on 32 vCPUs (AMD EPYC, Intel Xeon).", "single points of a free atom or molecule in VASP, in several spin states (r²SCAN), 4 runs (2 atoms): 221 to 403 s each on 16 vCPUs (AMD EPYC, Intel Xeon).", "a leg of a r²SCAN trajectory in VASP, 12 runs (72 atoms): 3,272 to 6,557 s each on 32 vCPUs (AMD EPYC, Intel Xeon).", "single points in VASP (r²SCAN, r²SCAN+rVV10, PBEsol, RPBE), 2 runs (70 to 72 atoms): 271 to 392 s each on 32 vCPUs (AMD EPYC, Intel Xeon).", "single points of a free atom or molecule in VASP, in several spin states (r²SCAN, r²SCAN+rVV10, PBEsol, RPBE) (2 atoms): 350 s on 16 vCPUs (Intel Xeon).", "r²SCAN single point in VASP, with Bader's charges by critic2 (72 atoms): 341 s on 32 vCPUs (Intel Xeon)."]}